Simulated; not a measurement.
{"formula": "Ca2MnTaO6", "space_group": "P2_1/m", "property": "relaxed structure and formation energy", "method": {"name": "r²SCAN+U (U = 1.7 eV on Mn)", "program": "dft", "known_error": "On oxides and halides with a U in our tests, it missed measured formation enthalpies by 0.03 eV per atom and volumes by 1% on average. Its competing phases and elements may have used any of our builds. Put on one zero, their energies agreed within 0.13 meV per atom in nine of ten, but about one magnetic run in fifty ended in another state."}, "notes": ["A learned potential took the relaxation's first steps, and DFT finished it. No distortion of lower symmetry was looked for, except any that an order of spins or orbitals brings, so the crystal may be unstable against one.", "The values with spin–orbit coupling rest on a further run, with no atom moved and the spins started along c. All the others leave it out.", "The hull is built from a list of measured and predicted phases of these elements, in the same method. Most of those were relaxed by a learned potential and then loosely by DFT, which in a few left the potential's cell as it was.", "The energies of the metals with a U, and of O₂, F₂ and Cl₂, each have a shift that is fitted to measured formation enthalpies.", "A label such as Ca1 counts that element's sites, in the structure's order.", "The formation energy is relative to fcc Ca, Mn's fitted energy, bcc Ta and O₂'s fitted energy.", "A real form can lie above another if it is made at high pressure or temperature. DFT can also misrank two forms, as r²SCAN puts rutile above anatase, and hcp Co above bcc.", "Its gap is called direct or indirect in the zone of the magnetic cell, which is twice as large as the crystal's primitive cell and folds its bands.", "In our tests on oxides, the gap in r²SCAN with a U missed measured ones by 0.5 eV on average, and was about as often too wide as too narrow.", "r²SCAN+U can choose the wrong magnetic order, or give one to a crystal that really has none."], "caution": "Some of these results are doubtful; see the notes after them.", "values": {"formation_energy_eV_per_atom": -3.08, "energy_above_hull_meV_per_atom": 13, "band_gap_eV": 1.04, "gap_is_direct": false, "least_direct_gap_eV": 1.09, "density_g_per_cm3": 5.8, "volume_Å3_per_atom": 11.79, "magnetic_order": "antiferromagnetic", "kind_of_order_is_decided_in_this_method": true, "net_moment_μB_per_formula_unit": 0.0, "formation_energy_with_spin_orbit_eV_per_atom": -3.079, "band_gap_with_spin_orbit_eV": 1.04, "dimensions_of_bonding": 3, "is_polar": false, "nearest_neighbours_Å": {"Mn–O": 1.95, "Ta–O": 1.96, "Ca–O": 2.33}, "neighbours": {"Ca1": "8 O at 2.33 to 2.64 Å [1 more O at 3.24 Å]", "Ca2": "8 O at 2.33 to 2.75 Å [1 more O at 3.19 Å]", "Mn": "6 O (2 at 1.95, 2 at 1.98 and 2 at 2.25 Å) [MnO₆ octahedron, uneven bonds]", "Ta": "6 O (2 at 1.96, 2 at 1.98 and 2 at 1.99 Å) [TaO₆ octahedron]", "O1": "2 Ta at 1.98 Å (148° apart) and 2 Ca at 2.33 and 2.53 Å", "O2": "2 Mn at 1.98 Å (149° apart) and 2 Ca at 2.33 and 2.34 Å", "O3": "1 Ta at 1.96 Å, 1 Mn at 2.25 Å and 3 Ca (1 at 2.36, 1 at 2.53 and 1 at 2.64 Å)", "O4": "1 Mn at 1.95 Å, 1 Ta at 1.99 Å (Mn–O–Ta 149°) and 3 Ca (1 at 2.37, 1 at 2.62 and 1 at 2.75 Å)"}, "shortest_distances_of_other_pairs_Å": {"Ca–Mn": 3.11, "Ca–Ta": 3.21, "Ca–Ca": 3.79, "Mn–Ta": 3.8, "Mn–Mn": 3.81, "Ta–Ta": 3.81}, "lowest_mixture_of_other_formulas": [{"formula": "Ca4Ta2O9", "space_group": "P2_1/c", "share_of_atoms": 0.375, "formation_energy_eV_per_atom": -3.431, "structure_is_from": "the Materials Project"}, {"formula": "CaMn2O4", "space_group": "Pbcm", "share_of_atoms": 0.35, "formation_energy_eV_per_atom": -2.469}, {"formula": "Ca2Ta2O7", "space_group": "P2_1", "share_of_atoms": 0.275, "formation_energy_eV_per_atom": -3.422, "structure_is_by_analogy": true}], "energy_above_that_mixture_meV_per_atom": 12}, "measured": ["Measured on CaMn0.5Ta0.5O3 (alloy, orthorhombic perovskite, Pnma): density 5.811 g/cm³ (X-ray density)."], "structure": {"cell": {"a": 5.46, "b": 7.622, "c": 5.68, "beta": 94.12}, "sites": [["Ca", "2e", 0.0058, 0.25, 0.4323], ["Ca", "2e", 0.4818, 0.25, 0.9527], ["Mn", "2a", 0, 0, 0], ["Ta", "2d", 0.5, 0, 0.5], ["O", "2e", 0.5976, 0.25, 0.5288], ["O", "2e", 0.9078, 0.25, 0.0242], ["O", "4f", 0.2193, 0.0476, 0.6855], ["O", "4f", 0.296, 0.0481, 0.2025]], "relaxed_in": "r²SCAN+U (U = 1.7 eV on Mn)", "before_relaxation": {"source": "a calculated one from the Materials Project", "space_group": "P2_1/m", "cell": {"a": 5.521, "b": 7.709, "c": 5.741, "beta": 93.89}, "sites": [["Ca", "2e", 0.006, 0.25, 0.4337], ["Ca", "2e", 0.482, 0.25, 0.9526], ["Mn", "2a", 0, 0, 0], ["Ta", "2d", 0.5, 0, 0.5], ["O", "2e", 0.5977, 0.25, 0.528], ["O", "2e", 0.9049, 0.25, 0.0279], ["O", "4f", 0.2192, 0.0485, 0.6852], ["O", "4f", 0.2981, 0.0484, 0.2028]]}}, "notes_on_the_results": {"notes": ["Through its 8 O, Ca1 shares faces with 2 Mn, edges with 4 Ca and 4 Ta, and corners with 6 Ca and 2 Mn. Through its 8 O, Ca2 shares faces with 2 Ta, edges with 4 Ca and 4 Mn, and corners with 6 Ca and 2 Ta. Through its 6 O, Mn shares faces with 2 Ca, edges with 4 Ca, and corners with 2 Ca, 2 Mn (Mn–O–Mn 149°) and 4 Ta. Through its 6 O, Ta shares faces with 2 Ca, edges with 4 Ca, and corners with 2 Ca, 4 Mn and 2 Ta (Ta–O–Ta 148°).", "The crystal lies 13 meV per atom above another structure of this formula, one built by analogy with a form of Ca₂CrTaO₆, in space group P-1. That structure has a formation energy of −3.093 eV per atom and 11.7 Å³ per atom, and is listed with 20 atoms in its primitive cell. On its own mesh of k-points, that structure's gap is 1.1 eV in r²SCAN+U (a full calculation may find another magnetic order, and a gap that differs by about 1 eV).", "The relaxed crystal is itself among the listed phases, one from the Materials Project, and the Materials Project or the COD lists a sample in its space group.", "Occupations of the d shells' natural orbitals, out of 1 for each spin, with U = 1.7 eV on Mn: Mn, majority 1.00 × 2, 0.99, 0.98, 0.47 and minority 0.23, 0.14, 0.09, 0.07, 0.06.", "The electrons with a U may settle in several states, and this is the lowest that a search found in this cell."]}, "run_times": {"relaxation_and_ground_state": ["r²SCAN+U single point, 4 runs (spin-polarised): from 18 s (20 atoms, 36 k-points) to 25 s (40 atoms, 12 k-points, light settings) on 4 vCPUs, summing to 87 s.", "r²SCAN+U single point, 21 runs (spin-polarised): from 8 s (20 atoms, 96 k-points, light settings) to 47 s (40 atoms, 84 k-points) on 16 vCPUs (AMD EPYC), summing to 7.2 min.", "r²SCAN+U search for the lowest filling of the orbitals, 2 runs (spin-polarised, light settings): 12 s (20 atoms, 12 k-points) and 19 s (40 atoms, 6 k-points) on 4 vCPUs.", "r²SCAN+U relaxation (20 atoms, 90 k-points, spin-polarised, 6 steps): 22 s on 16 vCPUs (Intel Xeon).", "r²SCAN+U single point with band energies, 4 runs (40 atoms, spin-polarised): from 19 s (12 k-points, bands at 14 k-points) to 72 s (84 k-points, bands at 74 k-points) on 16 vCPUs (AMD EPYC), summing to 3.0 min.", "r²SCAN+U+SOC single point with band energies (40 atoms, 12 k-points, bands at 14 k-points): 4.4 min on 16 vCPUs (AMD EPYC).", "Together these used 4.1 vCPU-hours."]}}